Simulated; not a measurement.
{"series": "Core levels of the products of the adsorption of Hacac on monoclinic ZrO₂(001)", "what_changes": "how the surface is ended", "about": "These values are gathered from the members' own records, and the series may have further members that aren't given here. A pair of members is compared in the methods that have both. The methods disagree on it if two put it in opposite orders, each by more than any stated margin, and it's otherwise too close to tell if one is within that margin. Signs are counted likewise. A percentage is null where the mean size is within the margin. Agreement between methods doesn't show that they're right.", "quantities": [{"quantity": "O 1s binding energy from the clean face's vacuum level, in eV", "methods_and_checks": ["Plane-wave PAW DFT in VASP 6.6.1, as the difference of total energies with and without a core hole, corrected on a surface for the hole's periodic images. Each functional takes the same structure, which r²SCAN+rVV10 in our DFT code relaxed, mostly from a learned potential's proposal. Each element's binding energies are tied to one measured line, so the functionals' agreement on their size shows little, and it's their changes between members that test them. The runs have a frozen core, and on our test molecules r²SCAN's 2p shifts of Al, Si, P and S were on average 6 to 7% larger than all-electron PySCF's, by up to 0.6 eV, and some metals' were off by as large a share or more. A small shift whose initial- and final-state parts nearly cancel can be off by a larger one. A member with unlike atoms of an element gives the sort that its note names. Unless the quantity names an element, that atom can be of another element from one member to the next, as the one that binds comes first. Outside metals each face has its own zero, its vacuum level, so a change of binding energy between faces includes that of their potentials, and spectra wouldn't show it as it stands. Members can differ in their site and coverage, and their own records have the known errors."], "members": [{"member": "bare monoclinic ZrO₂(001)", "note": "1s of O in C5H7O2, bonded to C, and to 2 Zr of the surface; its sort is unchecked against measurements", "r²SCAN": 537.94, "HSE06": 537.94, "PBEsol": 538.01}, {"member": "hydroxylated monoclinic ZrO₂(001), with 7.5 bridging OH per nm²", "note": "1s of O in C5H7O2, bonded to C, and to Zr of the surface; its sort is unchecked against measurements", "r²SCAN": 536.26, "HSE06": 536.22, "PBEsol": 536.32}], "agreement": {"margin": 0.1, "all methods": {"on_each_member's_sign": {"agree": 2, "disagree": 0}, "on_each_pair's_order": {"agree": 1, "disagree": 0}}, "HSE06 against r²SCAN": {"on_each_member's_sign": {"agree": 2, "disagree": 0}, "on_each_pair's_order": {"agree": 1, "disagree": 0}, "mean_difference": -0.02, "mean_absolute_difference_as_percent_of_the_mean_size": 0.0, "mean_absolute_difference_in_changes_between_members_as_percent_of_their_mean_size": 2.4}, "PBEsol against r²SCAN": {"on_each_member's_sign": {"agree": 2, "disagree": 0}, "on_each_pair's_order": {"agree": 1, "disagree": 0}, "mean_difference": 0.065, "mean_absolute_difference_as_percent_of_the_mean_size": 0.0, "mean_absolute_difference_in_changes_between_members_as_percent_of_their_mean_size": 0.6}}}, {"quantity": "shift from free Hacac's O bonded to C, in eV", "methods_and_checks": ["Plane-wave PAW DFT in VASP 6.6.1, as the difference of total energies with and without a core hole, corrected on a surface for the hole's periodic images. Each functional takes the same structure, which r²SCAN+rVV10 in our DFT code relaxed, mostly from a learned potential's proposal. Each element's binding energies are tied to one measured line, so the functionals' agreement on their size shows little, and it's their changes between members that test them. The runs have a frozen core, and on our test molecules r²SCAN's 2p shifts of Al, Si, P and S were on average 6 to 7% larger than all-electron PySCF's, by up to 0.6 eV, and some metals' were off by as large a share or more. A small shift whose initial- and final-state parts nearly cancel can be off by a larger one. A member with unlike atoms of an element gives the sort that its note names. Unless the quantity names an element, that atom can be of another element from one member to the next, as the one that binds comes first. Outside metals each face has its own zero, its vacuum level, so a change of binding energy between faces includes that of their potentials, and spectra wouldn't show it as it stands. Members can differ in their site and coverage, and their own records have the known errors."], "members": [{"member": "bare monoclinic ZrO₂(001)", "note": "1s of O in C5H7O2, bonded to C, and to 2 Zr of the surface; counted from free Hacac's O bonded to C; its sort is unchecked against measurements", "r²SCAN": 0.73, "HSE06": 0.75, "PBEsol": 0.68}, {"member": "hydroxylated monoclinic ZrO₂(001), with 7.5 bridging OH per nm²", "note": "1s of O in C5H7O2, bonded to C, and to Zr of the surface; counted from free Hacac's O bonded to C; its sort is unchecked against measurements", "r²SCAN": -0.95, "HSE06": -0.97, "PBEsol": -1.01}], "agreement": {"margin": 0.1, "all methods": {"on_each_member's_sign": {"agree": 2, "disagree": 0}, "on_each_pair's_order": {"agree": 1, "disagree": 0}}, "HSE06 against r²SCAN": {"on_each_member's_sign": {"agree": 2, "disagree": 0}, "on_each_pair's_order": {"agree": 1, "disagree": 0}, "mean_difference": 0.0, "mean_absolute_difference_as_percent_of_the_mean_size": 2.4, "mean_absolute_difference_in_changes_between_members_as_percent_of_their_mean_size": 2.4}, "PBEsol against r²SCAN": {"on_each_member's_sign": {"agree": 2, "disagree": 0}, "on_each_pair's_order": {"agree": 1, "disagree": 0}, "mean_difference": -0.055, "mean_absolute_difference_as_percent_of_the_mean_size": 6.5, "mean_absolute_difference_in_changes_between_members_as_percent_of_their_mean_size": 0.6}}}, {"quantity": "C 1s binding energy from the clean face's vacuum level, in eV", "methods_and_checks": ["Plane-wave PAW DFT in VASP 6.6.1, as the difference of total energies with and without a core hole, corrected on a surface for the hole's periodic images. Each functional takes the same structure, which r²SCAN+rVV10 in our DFT code relaxed, mostly from a learned potential's proposal. Each element's binding energies are tied to one measured line, so the functionals' agreement on their size shows little, and it's their changes between members that test them. The runs have a frozen core, and on our test molecules r²SCAN's 2p shifts of Al, Si, P and S were on average 6 to 7% larger than all-electron PySCF's, by up to 0.6 eV, and some metals' were off by as large a share or more. A small shift whose initial- and final-state parts nearly cancel can be off by a larger one. A member with unlike atoms of an element gives the sort that its note names. Unless the quantity names an element, that atom can be of another element from one member to the next, as the one that binds comes first. Outside metals each face has its own zero, its vacuum level, so a change of binding energy between faces includes that of their potentials, and spectra wouldn't show it as it stands. Members can differ in their site and coverage, and their own records have the known errors."], "members": [{"member": "bare monoclinic ZrO₂(001)", "note": "1s of C in C5H7O2, bonded to O and 2 C; its own record has a doubt; its sort is unchecked against measurements. Its energy was slow to settle, probably as electrons drifted into a level that the hole pulls down, so every functional's value may include some or all of that transfer.", "HSE06": 293.2, "PBEsol": 292.85}, {"member": "hydroxylated monoclinic ZrO₂(001), with 7.5 bridging OH per nm²", "note": "1s of C in C5H7O2, bonded to O and 2 C; its sort is unchecked against measurements", "r²SCAN": 291.75, "HSE06": 291.98, "PBEsol": 291.69}]}, {"quantity": "shift from free Hacac's C bonded to O and 2 C, in eV", "methods_and_checks": ["Plane-wave PAW DFT in VASP 6.6.1, as the difference of total energies with and without a core hole, corrected on a surface for the hole's periodic images. Each functional takes the same structure, which r²SCAN+rVV10 in our DFT code relaxed, mostly from a learned potential's proposal. Each element's binding energies are tied to one measured line, so the functionals' agreement on their size shows little, and it's their changes between members that test them. The runs have a frozen core, and on our test molecules r²SCAN's 2p shifts of Al, Si, P and S were on average 6 to 7% larger than all-electron PySCF's, by up to 0.6 eV, and some metals' were off by as large a share or more. A small shift whose initial- and final-state parts nearly cancel can be off by a larger one. A member with unlike atoms of an element gives the sort that its note names. Unless the quantity names an element, that atom can be of another element from one member to the next, as the one that binds comes first. Outside metals each face has its own zero, its vacuum level, so a change of binding energy between faces includes that of their potentials, and spectra wouldn't show it as it stands. Members can differ in their site and coverage, and their own records have the known errors."], "members": [{"member": "bare monoclinic ZrO₂(001)", "note": "1s of C in C5H7O2, bonded to O and 2 C; counted from free Hacac's C bonded to O and 2 C (the mean of 2 such atoms, at 292.87 eV in r²SCAN); its own record has a doubt; its sort is unchecked against measurements. Its energy was slow to settle, probably as electrons drifted into a level that the hole pulls down, so every functional's value may include some or all of that transfer.", "HSE06": 0.16, "PBEsol": 0.0}, {"member": "hydroxylated monoclinic ZrO₂(001), with 7.5 bridging OH per nm²", "note": "1s of C in C5H7O2, bonded to O and 2 C; counted from free Hacac's C bonded to O and 2 C (the mean of 2 such atoms, at 292.87 eV in r²SCAN); its sort is unchecked against measurements", "r²SCAN": -1.12, "HSE06": -1.07, "PBEsol": -1.16}]}, {"quantity": "shift from free Hacac's C bonded to 3 H and C, in eV", "methods_and_checks": ["Plane-wave PAW DFT in VASP 6.6.1, as the difference of total energies with and without a core hole, corrected on a surface for the hole's periodic images. Each functional takes the same structure, which r²SCAN+rVV10 in our DFT code relaxed, mostly from a learned potential's proposal. Each element's binding energies are tied to one measured line, so the functionals' agreement on their size shows little, and it's their changes between members that test them. The runs have a frozen core, and on our test molecules r²SCAN's 2p shifts of Al, Si, P and S were on average 6 to 7% larger than all-electron PySCF's, by up to 0.6 eV, and some metals' were off by as large a share or more. A small shift whose initial- and final-state parts nearly cancel can be off by a larger one. A member with unlike atoms of an element gives the sort that its note names. Unless the quantity names an element, that atom can be of another element from one member to the next, as the one that binds comes first. Outside metals each face has its own zero, its vacuum level, so a change of binding energy between faces includes that of their potentials, and spectra wouldn't show it as it stands. Members can differ in their site and coverage, and their own records have the known errors."], "members": [{"member": "bare monoclinic ZrO₂(001)", "note": "1s of C in C5H7O2, bonded to 3 H and C; counted from free Hacac's C bonded to 3 H and C (the mean of 2 such atoms, at 291.05 eV in r²SCAN, which lie from 290.88 to 291.21); its sort is unchecked against measurements", "r²SCAN": -0.25, "HSE06": -0.23, "PBEsol": -0.29}, {"member": "hydroxylated monoclinic ZrO₂(001), with 7.5 bridging OH per nm²", "note": "1s of C in C5H7O2, bonded to 3 H and C; counted from free Hacac's C bonded to 3 H and C (the mean of 2 such atoms, at 291.05 eV in r²SCAN, which lie from 290.88 to 291.21); its sort is unchecked against measurements", "r²SCAN": -1.25, "HSE06": -1.23, "PBEsol": -1.28}], "agreement": {"margin": 0.1, "all methods": {"on_each_member's_sign": {"agree": 2, "disagree": 0}, "on_each_pair's_order": {"agree": 1, "disagree": 0}}, "HSE06 against r²SCAN": {"on_each_member's_sign": {"agree": 2, "disagree": 0}, "on_each_pair's_order": {"agree": 1, "disagree": 0}, "mean_difference": 0.02, "mean_absolute_difference_as_percent_of_the_mean_size": 2.7, "mean_absolute_difference_in_changes_between_members_as_percent_of_their_mean_size": 0.0}, "PBEsol against r²SCAN": {"on_each_member's_sign": {"agree": 2, "disagree": 0}, "on_each_pair's_order": {"agree": 1, "disagree": 0}, "mean_difference": -0.035, "mean_absolute_difference_as_percent_of_the_mean_size": 4.7, "mean_absolute_difference_in_changes_between_members_as_percent_of_their_mean_size": 1.0}}}, {"quantity": "shift from free Hacac's C bonded to H and 2 C, in eV", "methods_and_checks": ["Plane-wave PAW DFT in VASP 6.6.1, as the difference of total energies with and without a core hole, corrected on a surface for the hole's periodic images. Each functional takes the same structure, which r²SCAN+rVV10 in our DFT code relaxed, mostly from a learned potential's proposal. Each element's binding energies are tied to one measured line, so the functionals' agreement on their size shows little, and it's their changes between members that test them. The runs have a frozen core, and on our test molecules r²SCAN's 2p shifts of Al, Si, P and S were on average 6 to 7% larger than all-electron PySCF's, by up to 0.6 eV, and some metals' were off by as large a share or more. A small shift whose initial- and final-state parts nearly cancel can be off by a larger one. A member with unlike atoms of an element gives the sort that its note names. Unless the quantity names an element, that atom can be of another element from one member to the next, as the one that binds comes first. Outside metals each face has its own zero, its vacuum level, so a change of binding energy between faces includes that of their potentials, and spectra wouldn't show it as it stands. Members can differ in their site and coverage, and their own records have the known errors."], "members": [{"member": "bare monoclinic ZrO₂(001)", "note": "1s of C in C5H7O2, bonded to H and 2 C; counted from free Hacac's C bonded to H and 2 C; its sort is unchecked against measurements", "r²SCAN": 0.17, "HSE06": 0.2, "PBEsol": 0.12}, {"member": "hydroxylated monoclinic ZrO₂(001), with 7.5 bridging OH per nm²", "note": "1s of C in C5H7O2, bonded to H and 2 C; counted from free Hacac's C bonded to H and 2 C; its sort is unchecked against measurements", "r²SCAN": -1.19, "HSE06": -1.18, "PBEsol": -1.22}], "agreement": {"margin": 0.1, "all methods": {"on_each_member's_sign": {"agree": 2, "disagree": 0}, "on_each_pair's_order": {"agree": 1, "disagree": 0}}, "HSE06 against r²SCAN": {"on_each_member's_sign": {"agree": 2, "disagree": 0}, "on_each_pair's_order": {"agree": 1, "disagree": 0}, "mean_difference": 0.02, "mean_absolute_difference_as_percent_of_the_mean_size": 2.9, "mean_absolute_difference_in_changes_between_members_as_percent_of_their_mean_size": 1.5}, "PBEsol against r²SCAN": {"on_each_member's_sign": {"agree": 2, "disagree": 0}, "on_each_pair's_order": {"agree": 1, "disagree": 0}, "mean_difference": -0.04, "mean_absolute_difference_as_percent_of_the_mean_size": 5.9, "mean_absolute_difference_in_changes_between_members_as_percent_of_their_mean_size": 1.5}}}, {"quantity": "shift from the substrate's own line, of a surface atom that the species has changed, in eV", "methods_and_checks": ["Plane-wave PAW DFT in VASP 6.6.1, as the difference of total energies with and without a core hole, corrected on a surface for the hole's periodic images. Each functional takes the same structure, which r²SCAN+rVV10 in our DFT code relaxed, mostly from a learned potential's proposal. Each element's binding energies are tied to one measured line, so the functionals' agreement on their size shows little, and it's their changes between members that test them. The runs have a frozen core, and on our test molecules r²SCAN's 2p shifts of Al, Si, P and S were on average 6 to 7% larger than all-electron PySCF's, by up to 0.6 eV, and some metals' were off by as large a share or more. A small shift whose initial- and final-state parts nearly cancel can be off by a larger one. A member with unlike atoms of an element gives the sort that its note names. Unless the quantity names an element, that atom can be of another element from one member to the next, as the one that binds comes first. Outside metals each face has its own zero, its vacuum level, so a change of binding energy between faces includes that of their potentials, and spectra wouldn't show it as it stands. Members can differ in their site and coverage, and their own records have the known errors."], "members": [{"member": "bare monoclinic ZrO₂(001)", "note": "3d5/2 of surface Zr bonded to 4 O, and to 2 O of the species; its sort is unchecked against measurements", "r²SCAN": -0.03, "HSE06": -0.03, "PBEsol": -0.02}, {"member": "hydroxylated monoclinic ZrO₂(001), with 7.5 bridging OH per nm²", "note": "3d5/2 of surface Zr bonded to 6 O, and to O of the species; its sort is unchecked against measurements", "r²SCAN": 0.31, "HSE06": 0.37, "PBEsol": 0.27}], "agreement": {"margin": 0.1, "all methods": {"on_each_member's_sign": {"agree": 1, "disagree": 0, "too_close_to_tell": 1}, "on_each_pair's_order": {"agree": 1, "disagree": 0}}, "HSE06 against r²SCAN": {"on_each_member's_sign": {"agree": 1, "disagree": 0, "too_close_to_tell": 1}, "on_each_pair's_order": {"agree": 1, "disagree": 0}, "mean_difference": 0.03, "mean_absolute_difference_as_percent_of_the_mean_size": 17.6, "mean_absolute_difference_in_changes_between_members_as_percent_of_their_mean_size": 17.6}, "PBEsol against r²SCAN": {"on_each_member's_sign": {"agree": 1, "disagree": 0, "too_close_to_tell": 1}, "on_each_pair's_order": {"agree": 1, "disagree": 0}, "mean_difference": -0.015, "mean_absolute_difference_as_percent_of_the_mean_size": 14.7, "mean_absolute_difference_in_changes_between_members_as_percent_of_their_mean_size": 14.7}}}]}